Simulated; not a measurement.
{"formula": "InSe", "space_group": "R3m", "property": "point defect", "of": {"defect": "As on Se's site", "site": ["Se", "3a", 0, 0, 0.2832]}, "method": {"name": "DD-RSH-CAM supercell at one k-point, with the atoms relaxed from where r²SCAN+rVV10 left them after a search in PBEsol, and corrected for its size, with r²SCAN+rVV10's changes of energy in a larger supercell of 128 atoms", "program": "VASP 6.6.1, with our DFT code for the band gap and the permittivities, and pydefect 0.10.1 for the correction", "known_error": "Four deep acceptors' levels were 0.4 to 1.2 eV deeper than measured; those tests had no larger supercell and no relaxation in the hybrid."}, "notes": ["An element's sites are numbered in the order in which the structure lists them."], "caution": "Some of these results are doubtful; see the notes after them.", "values": {"stable_charges": null, "transition_levels": null}, "structure": {"cell": {"a": 4.019, "c": 25.252}, "sites": [["In", "3a", 0, 0, 0], ["In", "3a", 0, 0, 0.1103], ["Se", "3a", 0, 0, 0.2832], ["Se", "3a", 0, 0, 0.4938]], "relaxed_in": "r²SCAN+rVV10", "starting_structure": "a calculated one from the Materials Project"}, "ground_state": {"method": "r²SCAN+rVV10", "program": "our DFT code", "energy_above_hull_meV_per_atom": 0, "magnetic_order": "none"}, "notes_on_the_results": {"notes": ["Charges from +1 to −1 were calculated, in a supercell of 48 atoms whose images lie 11.9 Å apart. There, at one mean-value k-point, away from Γ, VASP relaxed 17 defect structures with PBEsol, and then, with r²SCAN+rVV10, the best at each charge that the defect held. A relaxation stops, often at its first step in the second functional, once it is predicted to gain under 4 meV more in the first or 8 meV in the second, and that gain is counted. One that runs out of steps may have up to 50 meV left. The size correction (after Kumagai and Oba) uses a static permittivity of 7.6 to 10.7 by axis. Each of two sites of Se had its own search through the charges. The numbers here are for the site Se1, on which the defect costs least in r²SCAN+rVV10, to within 0.05 eV, at a charge of 0.", "VASP then relaxed the perfect cell and three of the defect's structures in DD-RSH-CAM, on the same lattice but without dispersion forces. The perfect cell's atoms moved by up to 0.02 Å, which gained 0.07 eV, and the defect's structures were given the same moves beforehand. The valence-band top is the perfect cell's highest level, moved by r²SCAN's step from its k-point to the true top. The gap of 1.44 eV is DD-RSH-CAM's by our DFT code on r²SCAN's structure, less the 0.03 eV by which relaxing narrowed it at the cell's k-point. DD-RSH-CAM's share of exact exchange falls from 100% at short range to 14% at long range, which is the inverse of the crystal's electronic permittivity, and is half way between at 0.4 Å.", "With r²SCAN+rVV10, VASP also relaxed the states that are stable or nearly so in a larger supercell, of 128 atoms whose images lie 16.1 Å apart, and corrected them likewise. That changed their energies by +0.16 eV at 0 and +0.02 eV at −1. DD-RSH-CAM wasn't run in that cell, and its energies at those charges are given the same changes. A still larger cell might move a level by up to as much again, either way.", "Its levels in DD-RSH-CAM aren't settled, since at a charge of 0 a carrier has a wide orbital, which in so small a cell gains up to 0.2 eV too much by exchange with itself.", "Counting from the valence-band top, the study from r²SCAN+rVV10's energies, in HSE06's gap of 1.1 eV, has (0/−1) at 0.05 eV. That puts (0/−1) 1.10 eV below HSE06's conduction-band bottom.", "These further numbers aren't settled. By DD-RSH-CAM's own states, at +1, 0 and −1, (0/−1) lies 0.33 eV above the valence-band top. The energy of so spread a hole depends on the cell. At its one k-point, the perfect crystal's highest filled level lies 0.14 eV below the valence-band top, and the hole gains up to 0.22 eV by exchange with itself.", "The remaining notes are on the crystal's structure and ground state.", "At its size, the gap in r²SCAN+rVV10 is typically 20 to 40% too narrow, by our tests, and can be under half the real one."]}, "run_times": {"this_property": ["Our DFT code, r²SCAN DFPT permittivity and Born charges with their ground state (4 atoms, 242 k-points, further k-points of its own for the field's response): 69 s on 4 vCPUs (Intel Xeon Platinum 8375C).", "Our DFT code, RPA@r²SCAN dielectric matrix at one q-point with its ground state (4 atoms, 4 k-points, 1,057 empty bands, 150 eV screening cutoff): 7 s on 16 vCPUs (AMD EPYC).", "Our DFT code, DD-RSH-CAM single point (4 atoms, 196 k-points): 39 s on 16 vCPUs (AMD EPYC).", "Our DFT code, r²SCAN single point, 2 runs (4 atoms): 4 s (100 k-points) and 9 s (392 k-points) on 4 vCPUs (AMD EPYC).", "Our DFT code, r²SCAN single point with band energies, 3 runs (4 atoms): from 7 s (196 k-points, bands at 4 k-points) to 11 s (242 k-points, bands at 150 k-points) on 4 vCPUs (AMD EPYC), summing to 26 s.", "Our DFT code, HSE06 single point (4 atoms, 196 k-points): 27 s on 16 vCPUs (AMD EPYC).", "Our DFT code, r²SCAN DFPT Γ-point phonons, permittivity and Born charges with their ground state (4 atoms, 242 k-points, further k-points of its own for the field's response): 24 s on 16 vCPUs (AMD EPYC).", "pydefect, finite-size charge corrections, 18 runs: 2 to 3 s each on 4 vCPUs, summing to 42 s.", "Its runs, timed or not, include those on the perfect crystal, and the semilocal search for the defect's structures."]}}